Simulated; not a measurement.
{"formula": "Ti3Mo2", "space_group": "I4/mmm", "property": "magnetic moments under pressure", "method": {"name": "r²SCAN, from cells of slightly less and more volume with the shape and atoms relaxed, at 0 K", "program": "dft", "known_error": "In our tests of r²SCAN on three strongly magnetic metals, the net moment's fall with pressure was within 12% of the measured one in two of them, but three times too small in YFe₂, and in 29 crystals whose d ln m/d ln V was 1 or more, another meta-GGA found no magnetic order in half, and typically differed by a factor of two in the rest."}, "caution": "Some of these results are doubtful; see the notes after them.", "values": {"log_moment_slope_with_log_volume": null, "hydrostatic_bulk_modulus_GPa": 148}, "structure": {"cell": {"a": 3.221, "c": 15.619}, "sites": [["Ti", "2a", 0, 0, 0], ["Ti", "4e", 0, 0, 0.1896], ["Mo", "4e", 0, 0, 0.3976]], "relaxed_in": "r²SCAN", "starting_structure": "a calculated one from the Alexandria database"}, "ground_state": {"method": "r²SCAN", "program": "dft", "energy_above_hull_meV_per_atom": 77, "magnetic_order": "ferromagnetic", "kind_of_order_is_decided_in_this_method": false}, "notes_on_the_results": {"notes": ["With 2% less and more volume (steps of 0.02 in ln V), and the shape and atoms relaxed, in the same magnetic order, the pressure changes by +3.07 and −2.84 GPa, which is a bulk modulus of 148 GPa. Each 1% of volume changes a by 0.27% and c by 0.45%.", "The integral of the spin density's size, which is 0.17 μB per atom, changes by −4.20% when squeezed and by −0.94% when stretched. Those make no single slope, as where the spin state changes. The squeezed side alone gives a d ln m/d ln V of 2.10 and the stretched side −0.47, and neither counts as a result.", "In this method a strain lowers the structure's energy, so it is mechanically unstable, and these results are for it with its symmetry kept.", "The remaining notes are on the crystal's structure and ground state.", "The crystal lies 77 meV per atom above another structure of this formula, one built by analogy with a form of Ti₃VMo, in space group R-3m.", "The magnetic order is undecided, since the lowest states are too close to rank with confidence. DFT often gives a metal weak moments that the real one lacks, so this one's may not be real."]}, "run_times": {"this_property": ["r²SCAN relaxation in a fixed cell, 5 runs (5 atoms, 1,125 k-points, spin-polarised): from 17 s (2 steps) to 24 s (3 steps) on 16 vCPUs (Intel Xeon), summing to 1.7 min."]}}